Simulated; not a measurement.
{"material": "amorphous TeO₂", "nominal_atomic_percent": {"O": 66.67, "Te": 33.33}, "how_its_cells_were_made": "The learned potential PET-MAD-S 1.6 cooled 6 melts of about 99 atoms (starting temperature 2700 to 2900 K) at 60 to 64 K/ps, with its pressure corrected to DFT's, to 45% of their starting temperature, and then to 300 K in a few ps. VASP, in r²SCAN+rVV10 without spin, then relaxed each glass's atoms and volume at 0 K. Springs kept the hot anions from pairing. So fast a quench leaves more disorder than a real glass has, and the composition may really crystallise or unmix.", "cell": "Number 4 of 6. One cell's values scatter about the glass's.", "atoms_in_the_cell": {"O": 66, "Te": 33}, "structure": {"method": "A learned potential's quench, last relaxed in r²SCAN+rVV10 by our DFT code.", "cubic_cell_side_angstrom": 11.568, "positions_angstrom": {"O": [[10.2, 4.79, 3.41], [10.82, 1.44, 5.16], [5.69, 10.14, 2.41], [0.88, 6.43, 7.48], [9.86, 3.79, 9.06], [1.57, 2.16, 6.26], [0.08, 2.94, 10.69], [9.83, 10.02, 0.21], [7.35, 6.22, 10.5], [8.22, 4.8, 5.34], [4.09, 2.23, 7.34], [3.04, 5.21, 8.73], [1.99, 10.53, 5.33], [10.28, 2.96, 1.55], [10.95, 0.51, 9.77], [3.4, 3.4, 1.89], [7.82, 3.46, 2.74], [7.36, 8.84, 10.43], [7.2, 2.0, 9.57], [3.15, 7.52, 10.3], [5.5, 5.06, 4.77], [9.29, 7.31, 4.16], [0.13, 10.69, 7.49], [7.29, 7.76, 1.38], [8.41, 3.6, 11.52], [8.04, 0.63, 5.31], [6.1, 2.35, 0.66], [6.33, 2.74, 5.8], [5.28, 6.76, 8.68], [9.41, 9.01, 8.85], [4.19, 3.17, 10.26], [2.65, 1.35, 0.27], [0.83, 9.4, 1.54], [11.08, 3.99, 6.32], [6.65, 11.02, 0.21], [2.5, 9.9, 9.42], [1.43, 5.31, 2.33], [11.26, 8.78, 4.22], [11.56, 8.02, 10.94], [9.94, 10.9, 3.75], [10.24, 6.37, 9.09], [3.21, 10.51, 2.81], [4.21, 9.45, 7.37], [2.68, 0.19, 7.53], [10.14, 7.59, 6.59], [9.15, 0.03, 7.73], [4.64, 8.92, 4.81], [1.72, 1.42, 3.08], [3.67, 6.34, 1.09], [5.46, 0.02, 6.03], [0.05, 0.87, 0.86], [10.91, 7.0, 2.03], [6.84, 7.07, 6.28], [8.78, 2.67, 6.96], [2.15, 8.38, 3.59], [5.56, 4.78, 2.02], [4.55, 0.37, 10.31], [6.8, 10.21, 8.23], [3.85, 3.07, 4.95], [7.76, 9.35, 3.92], [11.04, 5.42, 11.53], [4.02, 9.76, 0.2], [7.31, 4.83, 8.12], [1.98, 5.16, 11.07], [7.68, 0.4, 2.64], [2.99, 5.25, 6.04]], "Te": [[10.99, 7.89, 8.2], [5.95, 3.02, 2.45], [2.75, 6.52, 7.38], [4.06, 8.83, 3.04], [3.74, 5.65, 10.57], [3.18, 1.67, 9.95], [11.03, 6.5, 3.86], [9.14, 4.45, 1.68], [2.04, 10.02, 7.18], [11.4, 4.7, 9.7], [4.91, 11.43, 0.7], [9.16, 1.04, 3.82], [8.36, 7.55, 11.46], [7.1, 6.72, 8.5], [0.87, 6.61, 0.76], [4.79, 3.99, 6.32], [0.37, 2.95, 5.02], [4.13, 9.16, 9.89], [8.22, 10.36, 9.45], [1.54, 2.37, 1.53], [9.17, 4.52, 7.16], [3.43, 5.2, 2.57], [7.59, 10.08, 2.06], [5.76, 9.76, 6.32], [9.48, 9.19, 4.92], [10.32, 1.72, 11.35], [10.85, 0.79, 7.88], [7.08, 6.13, 4.68], [3.31, 1.27, 5.88], [6.73, 3.4, 10.6], [1.25, 10.12, 3.43], [7.21, 1.46, 6.86], [0.08, 9.87, 11.43]]}}, "density": {"method": "The volume that VASP's r²SCAN+rVV10 gave after the learned potential's quench.", "known_error": "It was 4% from the measured density (root mean square) in 45 oxide glasses and dense films.", "g_per_cm3": 5.65}, "thermal_conductivity": {"method": "Calculated by the harmonic theory of Allen and Feldman, in r²SCAN+rVV10 without spin, by our plane-wave PAW DFT code. That relaxed the cell's atoms again at its volume, to 0.003 eV/Å, and found its force constants by perturbation theory, at 500 eV and Γ. They were interpolated to 4×4×4 wavevectors, with the long-ranged forces of the Born charges. A mode's diffusivity sums its couplings to the others by the heat flux, and we gave that sum's delta function a Gaussian's standard deviation of 0.9 meV, which is four spacings of the lower half of the modes. The modes have Bose–Einstein statistics, and the structure is frozen at every temperature. Anharmonicity, the long free paths of sound waves, any electrons' heat and a film's interfaces are left out.", "known_error": "It usually reads low, and it failed its check on films. For about 55 bulk oxide glasses at room temperature, it gave a median 0.8 of the measured value, and 0.65 to 1.1 for eight in ten. About a quarter of those were measured as diffusivities, which we multiplied by our own heat capacities. For 19 oxide and nitride films the median was 0.8 too, but that range was 0.5 to 1.6, and it predicted the changes between one laboratory's films no better than assuming none. In–Zn and In–Ga–Zn oxides read 0.45 to 0.75, and no oxide of Hf or Zr could be checked. Other temperatures are nearly unchecked, and the cold values can be much lower still, as Si₃N₄'s was at 100 K.", "cautions": ["Some of these results are doubtful; see the notes after them."], "at_300_k_w_per_m_k": 0.554, "along_x_y_and_z_at_300_k_w_per_m_k": [0.618, 0.5, 0.545], "by_temperature_w_per_m_k": {"100 K": 0.324, "150 K": 0.415, "200 K": 0.477, "250 K": 0.522, "300 K": 0.554, "400 K": 0.595, "500 K": 0.618, "600 K": 0.632}, "notes_on_the_results": {"cautions": ["In this cell, some interpolated modes away from Γ are imaginary, and are left out."]}}, "dielectric_response": {"method": "Perturbation theory in r²SCAN+rVV10 by our DFT code, on a shifted 2×2×2 mesh, with the ions' part from the harmonic modes at Γ. One soft mode can dominate that part in a cell.", "known_error": "These weren't themselves checked against measurements. In 356 oxide cells both constants were a median 2% above those of a method in VASP, whose static constant erred by about 25% against measured oxides. That one was 1.6 to 1.8 times too high for five of nine films with much La or Zr, and only 0.4 to 0.6 of the four highest measured constants, those of Nb₂O₅, SrTa₂O₆, LaLuO₃ and a bismuth borate.", "electronic_dielectric_constant": 4.76, "static_dielectric_constant": 25.9, "mean_born_charges_e": {"O": -2.27, "Te": 4.53}}, "run_times": ["r²SCAN+rVV10 relaxation, perturbation theory with a field and Allen–Feldman sums in our DFT code (99 atoms): 759 s on 16 vCPUs (AMD EPYC)."]}